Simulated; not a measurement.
{"formula": "TlMoF4", "space_group": "C2/c", "property": "electric field gradients and quadrupole couplings", "method": {"name": "r²SCAN+U (U = 2.7 eV on Mo)", "program": "dft", "known_error": "In our tests on 74 crystals, none a known magnet or with a U, 83 quadrupole couplings lay typically 10% from the measured ones, but small ones can be far off, and in four salts with nearly degenerate d orbitals Fe's Mössbauer splittings were mostly 1.6 to 3 times too large."}, "notes": ["The gradients are for atoms at rest. Vzz is the tensor's principal value of largest size. A coupling is the size of eQVzz/h, for the isotope's tabulated quadrupole moment Q (Stone, IAEA, INDC(NDS)-0833, 2021). A site's number counts its element's sites in the structure's order.", "Spin–orbit coupling is left out, which can move the gradients at and beside Tl. In our tests it moved some heavy elements' by next to nothing, and Bi's in Bi₂Se₃ by over half.", "We haven't compared a gradient at Tl with measurement, so the known error doesn't cover it.", "The gradients are those of the magnetic state, whose order, uneven filling of the orbitals or slight distortion can give a site a gradient or an asymmetry that the structure's symmetry forbids. Where it makes a site's atoms differ, the largest is given. An NQR line leaves out the hyperfine field of that order, which would split it.", "The remaining notes are on the crystal's structure and ground state.", "The gap in r²SCAN+U may be too narrow, but a U on Mo or W can also open a gap in a crystal that is really a metal.", "r²SCAN+U can choose the wrong magnetic order, or give one to a crystal that really has none."], "structure": {"cell": {"a": 13.751, "b": 5.278, "c": 5.716, "beta": 107.74}, "sites": [["Tl", "4e", 0, 0.2276, 0.25], ["Mo", "4c", 0.25, 0.25, 0], ["F", "8f", 0.1054, 0.3821, 0.9422], ["F", "8f", 0.2053, 0.0658, 0.6614]], "relaxed_in": "r²SCAN+U (U = 2.7 eV on Mo)", "starting_structure": "a calculated one, made by putting other elements into a structure from the Materials Project or the Crystallography Open Database and relaxing it with the learned potential PET-OMat"}, "values": {"sites": {"Tl": {"Vzz_1e21_V_per_m2": -7.96, "asymmetry": 0.73}, "Mo": {"Vzz_1e21_V_per_m2": -8.22, "asymmetry": 0.05, "Vzz_axis": "towards a neighbouring F", "isotope": "95Mo", "quadrupole_coupling_size_MHz": 4.37, "highest_NQR_line_MHz": 1.31}, "F1": {"Vzz_1e21_V_per_m2": 7.95, "asymmetry": 0.3}, "F2": {"Vzz_1e21_V_per_m2": 10.3, "asymmetry": 0.33}}}, "ground_state": {"method": "r²SCAN+U", "program": "dft", "energy_above_hull_meV_per_atom": 0, "magnetic_order": "antiferromagnetic"}, "notes_on_the_results": {"notes": ["Among the atoms of Mo, Vzz lies along 2 different directions.", "By Löwdin's projections, Mo's d orbitals hold 4.06 electrons, and dxy + dx²−y² − (dxz + dyz)/2 − dz² is −0.07, with z along the axis of Vzz. These counts move charge from anions to cations, so they compare only between sites with like neighbours, and to about 0.03 electron. A positive imbalance makes Vzz more positive, but uneven p orbitals, which aren't counted, often outweigh it."]}, "run_times": {"this_property": ["r²SCAN+U single point with electric field gradients (12 atoms, 200 k-points, spin-polarised): 20 s on 16 vCPUs (AMD EPYC).", "r²SCAN+U single point (12 atoms, 200 k-points, spin-polarised): 76 s on 16 vCPUs (Intel Xeon).", "Together these used 26 vCPU-minutes."]}}